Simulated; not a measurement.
{"formula": "WCo3", "space_group": "P6_3/mmc", "property": "dilute substitutional solute", "of": {"solute": "Ge"}, "method": {"name": "r²SCAN supercell, relaxed in a fixed cell and corrected for its strain", "program": "dft", "known_error": "In pure non-magnetic metals, plain r²SCAN missed 22 measured heats of solution by 0.13 eV on average and up to 0.5, 32 changes of volume by 0.6 Å³ and up to 3.8, with transition metals' the worst, and 18 bindings with a vacancy by 0.07 eV and up to 0.2, and all three heats at saturation were 0.3 to 0.7 eV too high; no compound was checked; no magnet was checked in this functional."}, "notes": ["One atom of Ge took the place of one of Co or W in an antiferromagnetic supercell of 64 atoms that repeats every 9.7 Å, and the atoms were relaxed in the fixed cell. Each of three unlike sites was calculated.", "The values leave out spin–orbit coupling.", "The remaining notes are on the crystal's structure and ground state.", "r²SCAN puts the magnetic metals Cr, Fe and Co too low in energy beside many of their compounds, so one that has been made can seem unstable, most of all where that element is among its competing phases.", "A non-collinear magnetic order, of which none was calculated, may be lower.", "r²SCAN can give a metal moments that are too large, or that the real one lacks, and can choose the wrong order."], "caution": "The crystal's structure or ground state is in some doubt; see the notes after the results.", "values": {"replaces": "Co", "heat_of_solution_from_its_element_eV": 0.15, "chemical_potential_of_the_replaced_atom_for_that_heat_from_its_element_eV": 0.0, "heat_of_solution_at_saturation_eV": 0.36, "change_of_volume_Å3_per_solute_atom": 3.5}, "structure": {"cell": {"a": 5.071, "c": 4.131}, "sites": [["W", "2c", "1/3", "2/3", 0.25], ["Co", "6h", 0.8373, 0.6746, 0.25]], "relaxed_in": "r²SCAN", "starting_structure": "a measured one from the Crystallography Open Database"}, "ground_state": {"method": "r²SCAN", "program": "dft", "energy_above_hull_meV_per_atom": 88, "magnetic_order": "antiferromagnetic"}, "notes_on_the_results": {"notes": ["Its heat of solution on Co is 0.15 eV, counted from Ge (space group Fd-3m). By these energies the host lies above a mixture of other phases, and so can't grow in equilibrium. The conditions that those would set stand in for its growth, with a chemical potential, counted from the element at 0 K, of 0.00 eV for Co. The heat would be 0.15 eV on Co and 0.50 eV on W. At saturation the heat on Co is 0.36 eV, with chemical potentials, counted from the elements at 0 K, of −0.21 eV for Ge and 0.00 eV for Co, in equilibrium with elemental Co and solid CoGe (structure by analogy). That heat depends on how stable solid CoGe really is, for which only a predicted structure was used. The higher the heat at saturation, the less dissolves. The host lies 88 meV per atom above its competing phases of other formulas, and is taken as level with them for the chemical potentials, which is a convention: setting them by the host and some of those phases could move a heat by many times that much.", "With the Ge on Co, relaxing moves the nearest atoms: 8 Co by 0.01 Å outwards on average; 4 W by 0.09 Å outwards. The Ge ends 0.11 Å off the site, and as nearest neighbours has 8 Co at 2.42 to 2.68 Å and 4 W at 2.61 to 2.72 Å. By the cell's stress and the host's bulk modulus, each atom of Ge would swell the crystal by 3.5 Å³, or 30% of a mean atom's volume. The Ge itself has next to no moment. The cell has a net moment of 0.79 μB.", "On Co the Ge would change the volume by +2.9 Å³, and has 8 Co at 2.42 to 2.66 Å and 4 W at 2.64 to 2.72 Å. On W it would change the volume by −0.8 Å³, and has 12 Co at 2.54 Å.", "No site between the atoms was calculated. Each cell was relaxed again after the Ge had been pushed 0.3 Å off its place, so that no symmetry could hold it. That gained no more than 0.02 eV. A lower form may still have been missed. Zero-point motion and the entropy of vibrations are left out.", "The remaining notes are on the crystal's structure and ground state.", "In its magnetic order, a distortion strains the crystal by up to 0.6% and shifts atoms by up to 0.01 Å, which is averaged out in the structure that is given."]}, "run_times": {"this_property": ["Choice of a supercell: 3 s on 16 vCPUs (AMD EPYC).", "r²SCAN single point, 3 runs (16 atoms, 864 k-points, spin-polarised): 26 to 31 s each on 16 vCPUs (AMD EPYC), summing to 86 s.", "r²SCAN single point, 3 runs (64 atoms, 6×6×6 k-mesh, spin-polarised): 5.7 to 7.2 min each on 32 vCPUs (AMD EPYC), summing to 19 min.", "r²SCAN relaxation in a fixed cell, 9 runs (64 atoms, 3×3×3 k-mesh, spin-polarised): from 2.3 min (4 steps) to 6.4 min (5 steps) on 16 vCPUs (AMD EPYC), summing to 38 min.", "Together these used 21 vCPU-hours.", "Its runs, timed or not, include those on the perfect crystal, but not any shared ones behind its elements' energies and its competing phases."]}}